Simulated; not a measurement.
{"formula": "W2MoSe6", "space_group": "P-6m2", "property": "dielectric response", "method": {"name": "r²SCAN perturbation theory for the field, and r²SCAN+rVV10 finite displacements for the vibrations, at 0 K", "program": "dft", "known_error": "In our tests against measurements, in r²SCAN, electronic permittivities over 5, in transition metals' compounds, were typically 16% too high (12 crystals), and static ones under 20 in those compounds were 13% off (10, mostly measured at room temperature)."}, "notes": ["In our tests on crystals that have gaps under 1.5 eV and no Pb or Bi, the electronic permittivity was up to 40% off.", "The indices and the reflectance, at normal incidence, hold well below the gap and above the vibrations, and the polarisability is by Clausius and Mossotti's relation. A single permittivity is a mean over directions, and the single index and the reflectance follow from the mean electronic permittivity. The principal indices are listed lowest first, and the birefringence is their spread.", "Tensors have x along a and y in the plane of a and b, and a Born tensor is that of the atom at its site's listed position, with a row for each direction of the field. An element's sites are numbered in the structure's order.", "The listed frequencies are harmonic, at Γ and transverse, with each degenerate set given once. Stability away from Γ wasn't calculated.", "The values leave out spin–orbit coupling.", "The remaining notes are on the crystal's structure and ground state.", "The gap in r²SCAN+rVV10 is typically 20 to 30% too narrow, by our tests."], "caution": "Some of these results are doubtful; see the notes after them.", "structure": {"cell": {"a": 3.301, "c": 20.302}, "sites": [["W", "2g", 0, 0, 0.3232], ["Mo", "1c", "1/3", "2/3", 0], ["Se", "2g", 0, 0, 0.0817], ["Se", "2h", "1/3", "2/3", 0.2412], ["Se", "2h", "1/3", "2/3", 0.4052]], "relaxed_in": "r²SCAN+rVV10", "starting_structure": "a calculated one from the Alexandria database"}, "values": {"static_permittivity": 11.7, "electronic_permittivity": 11.5, "ionic_permittivity": 0.18, "refractive_index": 3.39, "principal_refractive_indices": [2.368, 3.802, 3.802], "birefringence": 1.434, "reflectance_below_the_gap": 0.297, "electronic_polarisability_Å3_per_formula_unit": 35.6, "static_permittivity_tensor": [[14.7, 0, 0], [0, 14.7, 0], [0, 0, 5.64]], "electronic_permittivity_tensor": [[14.5, 0, 0], [0, 14.5, 0], [0, 0, 5.61]], "born_charges_e": [{"site": "W", "mean": -0.87, "tensor": [[-1.06, 0, 0], [0, -1.06, 0], [0, 0, -0.49]]}, {"site": "Mo", "mean": -1.29, "tensor": [[-1.62, 0, 0], [0, -1.62, 0], [0, 0, -0.62]]}, {"site": "Se1", "mean": 0.65, "tensor": [[0.81, 0, 0], [0, 0.81, 0], [0, 0, 0.33]]}, {"site": "Se2", "mean": 0.44, "tensor": [[0.53, 0, 0], [0, 0.53, 0], [0, 0, 0.24]]}, {"site": "Se3", "mean": 0.43, "tensor": [[0.53, 0, 0], [0, 0.53, 0], [0, 0, 0.24]]}], "infrared_active_frequencies_cm-1": [21, 36, 175, 248, 252, 287, 309, 355], "permittivity_that_each_adds": [0.0, 0.0, 0.0, 0.07, 0.0, 0.09, 0.01, 0.0], "other_optical_frequencies_cm-1": [4, 29, 169, 175, 245, 248, 253, 310], "highest_polar_longitudinal_frequency_cm-1": 355}, "ground_state": {"method": "r²SCAN+rVV10", "program": "dft", "energy_above_hull_meV_per_atom": 11, "magnetic_order": "none"}, "notes_on_the_results": {"notes": ["The least direct gap is only 1.36 eV in r²SCAN+rVV10, whose gaps are usually too narrow, so the electronic permittivity and the figures that grow with it may be too large. In our tests r²SCAN's ε∞ was 7% above measurement in GaAs, but 29% in Cu₂O, whose band edge has d states.", "Of the 0.18 that the ions add to the mean permittivity, 0.09 comes from the vibration at 287 cm⁻¹ (kinetic energy 62% Mo and 38% Se) and 0.07 from that at 248 cm⁻¹ (54% Se and 46% W). The polar vibrations' mean frequency, weighted by what each adds and taken over inverse squares, is 270 cm⁻¹. That leaves out those under 248 cm⁻¹, which together add under 0.01.", "The lowest optical vibration's kinetic energy is 54% W and 46% Se, and the highest one's 62% Mo and 38% Se.", "The lowest frequency is too near zero to tell whether the crystal would distort, since for such a vibration a real one under 20 cm⁻¹ can't be told from an imaginary one.", "In this method a strain lowers the structure's energy, so it is mechanically unstable, and these values are for it undistorted.", "The remaining notes are on the crystal's structure and ground state.", "The crystal lies 11 meV per atom above another structure of this formula, one from our own calculations in space group Cmcm."]}, "run_times": {"this_property": ["r²SCAN+rVV10 finite-difference Γ-point phonons with their ground state (9 atoms, 200 k-points): 59 s on 16 vCPUs (AMD EPYC).", "r²SCAN DFPT permittivity and Born charges with their ground state (9 atoms, 200 k-points, further k-points of its own for the field's response): 32 s on 16 vCPUs (AMD EPYC).", "Together these used 24 vCPU-minutes."]}}